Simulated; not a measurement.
{"formula": "Cs2SO4", "space_group": "Pnma", "property": "the optical frequencies, with the atoms that move in each", "method": {"name": "lattice dynamics at Γ, starting from the crystal as relaxed in HSE06+D3", "program": "our DFT code", "run_in": "HSE06+D3", "as_run": ["Our DFT code calculated the vibrations at Γ by perturbation theory in HSE06+D3, for the relaxed crystal. The force constants come from a coarser k-mesh than usual, and are corrected by the change that r²SCAN shows between the two."], "in_general": "The harmonic frequencies at the zone centre of the primitive cell are calculated in the ground state's own method and magnetic order, for a metal or an insulator. They leave out the longitudinal shift, anharmonicity and the rest of the zone, so they can't show that a crystal is stable. Against 15 or more crystals' measurements, r²SCAN's and HSE06's highest frequency was typically 2 or 3% off, more if soft. Our DFT code gives the force constants, or VASP the forces on displaced atoms, from which our own scripts take them. The scripts impose the crystal's symmetry and the acoustic sum rule, and find the modes."}, "notes": ["Our DFT code calculated the vibrations at Γ by perturbation theory in HSE06+D3, for the relaxed crystal. The force constants come from a coarser k-mesh than usual, and are corrected by the change that r²SCAN shows between the two."], "structure": {"cell": {"a": 8.155, "b": 6.201, "c": 10.862}, "sites": [["Cs", "4c", 0.0122, 0.25, 0.2002], ["Cs", "4c", 0.3244, 0.25, 0.9088], ["S", "4c", 0.2599, 0.25, 0.5823], ["O", "4c", 0.2033, 0.25, 0.4527], ["O", "4c", 0.4404, 0.25, 0.5875], ["O", "8d", 0.1955, 0.0554, 0.6445]], "relaxed_in": "HSE06+D3", "starting_structure": "a measured one from the Crystallography Open Database"}, "values": {"lowest_optical_vibration_at_Γ_in_cm⁻¹": 39, "highest_vibration_at_Γ_without_the_longitudinal_shift_in_cm⁻¹": 1170}, "notes_on_the_results": {"notes": ["Optical vibrations at Γ in cm⁻¹, each with the element that has the largest share of its kinetic energy: 39 (78% Cs), 45 (85% Cs), 48 (75% Cs), 51 (92% Cs), 51 (88% Cs), 53 (100% Cs), 55 (91% Cs), 57 (77% Cs), 59 (78% Cs), 59 (98% Cs), 60 (97% Cs), 60 (98% Cs), 61 (87% Cs), 64 (93% Cs), 65 (99% Cs), 70 (93% Cs), 72 (94% Cs), 73 (85% Cs), 73 (96% Cs), 84 (85% Cs), 85 (72% O), 87 (76% O), 87 (86% Cs), 100 (65% O), 102 (78% O), 102 (77% O), 103 (79% O), 107 (67% O), 109 (58% O), 110 (90% O), 111 (95% O), 112 (85% O), 112 (51% O), 112 (95% O), 113 (60% O), 118 (93% O), 120 (69% O), 121 (76% O), 123 (61% O), 123 (69% O), 124 (77% O), 127 (77% O), 130 (85% O), 131 (66% O), 141 (66% O), 443 (100% O), 446 (100% O), 447 (100% O), 448 (100% O), 449 (100% O), 451 (100% O), 451 (100% O), 451 (100% O), 612 (77% O), 614 (78% O), 616 (79% O), 616 (77% O), 616 (77% O), 616 (77% O), 618 (78% O), 618 (78% O), 619 (78% O), 621 (80% O), 622 (79% O), 628 (80% O), 1002 (100% O), 1002 (100% O), 1002 (100% O), 1002 (100% O), 1115 (55% O), 1121 (55% O), 1122 (55% O), 1122 (55% O), 1122 (55% O), 1124 (55% O), 1124 (54% O), 1138 (55% O), 1150 (55% O), 1153 (55% O), 1170 (55% O), 1170 (54% O). In a polar crystal these are the transverse frequencies.", "Each element's frequency in cm⁻¹, if one of its atoms moved in every primitive cell, all in step, with the other atoms held, as a root mean square over sites and directions: Cs 69, S 819 and O 611. The root mean square of all the frequencies at Γ, with the three acoustic ones as zero, is 557 cm⁻¹."]}, "run_times": {"this_calculation": ["Our DFT code, HSE06+D3 DFPT Γ-point phonons with their ground state (28 atoms, 8 k-points): 20 min on 32 vCPUs (AMD EPYC).", "Our DFT code, r²SCAN DFPT Γ-point phonons with their ground state, 2 runs (28 atoms): 2.5 min (8 k-points) and 12 min (24 k-points) on 16 vCPUs.", "Together these used 14 vCPU-hours."]}}